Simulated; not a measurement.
{"formula": "Pd8P2Te", "space_group": "C2/m", "property": "relaxed structure and formation energy", "method": {"name": "r²SCAN", "program": "dft", "known_error": "On compounds other than oxides and halides in our tests, it missed measured formation enthalpies by 0.06 eV per atom and volumes by 1.6% on average. Its competing phases and elements may have used any of our builds. Put on one zero, their energies agreed within 0.13 meV per atom in nine of ten, but about one magnetic run in fifty ended in another state."}, "notes": ["A learned potential took the relaxation's first steps, and DFT finished it. No distortion of lower symmetry was looked for, except any that an order of spins or orbitals brings, so the crystal may be unstable against one.", "The values with spin–orbit coupling rest on a further run, with no atom moved. All the others leave it out.", "The hull is built from a list of measured and predicted phases of these elements, in the same method. Most of those were relaxed by a learned potential and then loosely by DFT, which in a few left the potential's cell as it was.", "In our tests the cohesive energies of 22 transition metals missed by 0.4 eV per atom on average, and a compound carries its elements' errors in proportion.", "The states at the Fermi level are averaged over about 0.1 eV.", "A label such as Pd1 counts that element's sites, in the structure's order.", "Our list of phases has no other structure of this formula, so none was compared."], "values": {"formation_energy_eV_per_atom": -0.414, "energy_above_hull_meV_per_atom": 51, "cohesive_energy_eV_per_atom": 4.22, "band_gap_eV": 0.0, "states_at_fermi_level_per_eV_per_atom": 0.37, "unenhanced_sommerfeld_coefficient_mJ_per_K2_per_mol_of_atoms": 0.88, "density_g_per_cm3": 10.14, "volume_Å3_per_atom": 15.5, "magnetic_order": "none", "formation_energy_with_spin_orbit_eV_per_atom": -0.408, "band_gap_with_spin_orbit_eV": 0.0, "states_at_fermi_level_with_spin_orbit_per_eV_per_atom": 0.37, "dimensions_of_bonding": 3, "is_polar": false, "nearest_neighbours_Å": {"Pd–P": 2.31, "Pd–Te": 2.74}, "neighbours": {"Pd1": "2 P at 2.45 Å (107° apart), 1 Te at 2.75 Å and 9 Pd at 2.81 to 2.97 Å", "Pd2": "3 P (1 at 2.31 and 2 at 2.71 Å), 8 Pd at 2.76 to 3.07 Å and 1 Te at 2.80 Å [PdP₃Te tetrahedron, uneven bonds, angles 93 to 117°]", "Pd3": "3 P (1 at 2.32 and 2 at 2.65 Å) and 8 Pd at 2.87 to 3.07 Å", "Pd4": "1 P at 2.33 Å, 2 Te at 2.74 Å and 7 Pd at 2.79 to 2.93 Å", "P": "9 Pd at 2.31 to 2.71 Å", "Te": "8 Pd (4 at 2.74, 2 at 2.75 and 2 at 2.80 Å) [distorted TePd₈ cube]"}, "lowest_mixture_of_other_formulas": [{"formula": "Pd3P", "space_group": "Pnma", "share_of_atoms": 0.667, "formation_energy_eV_per_atom": -0.509, "structure_is_from": "the Materials Project"}, {"formula": "Pd3Te2", "space_group": "R32", "share_of_atoms": 0.227, "formation_energy_eV_per_atom": -0.398, "structure_is_from": "OQMD"}, {"formula": "Pd6P", "space_group": "P2_1/c", "share_of_atoms": 0.106, "formation_energy_eV_per_atom": -0.331, "structure_is_from": "the Materials Project"}], "energy_above_that_mixture_meV_per_atom": 51}, "structure": {"cell": {"a": 15.007, "b": 3.941, "c": 6.275, "beta": 113.21}, "sites": [["Pd", "4i", 0.0941, 0, 0.4746], ["Pd", "4i", 0.1819, 0, 0.9737], ["Pd", "4i", 0.3022, 0, 0.6764], ["Pd", "4i", 0.4555, 0, 0.2462], ["P", "4i", 0.3154, 0, 0.3205], ["Te", "2a", 0, 0, 0]], "relaxed_in": "r²SCAN", "before_relaxation": {"source": "a calculated one from the Alexandria database", "space_group": "C2/m", "cell": {"a": 14.973, "b": 3.978, "c": 6.362, "beta": 113.57}, "sites": [["Pd", "4i", 0.095, 0, 0.4776], ["Pd", "4i", 0.1816, 0, 0.9734], ["Pd", "4i", 0.3047, 0, 0.6806], ["Pd", "4i", 0.4568, 0, 0.2464], ["P", "4i", 0.3154, 0, 0.3223], ["Te", "2a", 0, 0, 0]]}}, "notes_on_the_results": {"notes": ["Through its 1 to 3 P and 0 to 2 Te, each Pd shares edges with 2 to 6 Pd, and corners with 16 to 19 Pd (Pd–Te/P–Pd 62 to 180°).", "The formation energy is relative to fcc Pd (ferromagnetic in r²SCAN, unlike the real metal; the moments lower that metal by about 10 meV per Pd atom), black P (measured enthalpies usually start from red P or else from white P, which lies higher) and trigonal Te.", "No lower state came from starting with parallel spins."]}, "run_times": {"relaxation_and_ground_state": ["The learned potential PET-MAD, first guess at the structure, which DFT may not use (11 atoms): 13 s on 4 vCPUs (Intel Xeon).", "r²SCAN single point, 2 runs (11 atoms): 21 s (60 k-points, spin-polarised) and 26 s (192 k-points, light settings) on 4 vCPUs (Intel Xeon).", "r²SCAN single point, 3 runs (11 atoms): from 5 s (192 k-points, spin-polarised, light settings) to 18 s (512 k-points) on 16 vCPUs, summing to 35 s.", "r²SCAN relaxation, 2 runs (11 atoms): 10 s (240 k-points, 6 steps) and 27 s (512 k-points, 5 steps) on 16 vCPUs.", "r²SCAN single point with band energies (11 atoms, 300 k-points, bands at 372 k-points): 29 s on 16 vCPUs (Intel Xeon).", "r²SCAN single point with density of states (11 atoms, 135 k-points, 1,080-point k-mesh for the density of states): 13 s on 16 vCPUs (Intel Xeon).", "r²SCAN+SOC single point with density of states (11 atoms, 135 k-points, 1,080-point k-mesh for the density of states): 29 s on 16 vCPUs (AMD EPYC).", "Together these used 42 vCPU-minutes."]}}